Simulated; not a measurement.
{"formula": "Y3Ni4B4N3", "space_group": "I4/mmm", "property": "electric field gradients and quadrupole couplings", "method": {"name": "r²SCAN", "program": "dft", "known_error": "In our tests on 74 crystals, 83 quadrupole couplings of various elements lay typically 10% from the measured ones, and within 25% four times in five, though small ones can be far off."}, "notes": ["The gradients are for atoms at rest. Vzz is the tensor's principal value of largest size. A coupling is the size of eQVzz/h, for the isotope's tabulated quadrupole moment Q (Stone, IAEA, INDC(NDS)-0833, 2021). A site's number counts its element's sites in the structure's order."], "caution": "Some of these results are doubtful; see the notes after them.", "values": {"sites": {"Y1": {"Vzz_1e21_V_per_m2": -3.34, "asymmetry": 0.0}, "Y2": {"Vzz_1e21_V_per_m2": -3.07, "asymmetry": 0.0}, "Ni": {"Vzz_1e21_V_per_m2": null}, "B1": {"Vzz_1e21_V_per_m2": -1.48, "asymmetry": 0.0, "Vzz_axis": "along c (towards a neighbouring N)", "isotope": "11B", "quadrupole_coupling_size_MHz": 1.45, "highest_NQR_line_MHz": 0.727}, "B2": {"Vzz_1e21_V_per_m2": -0.85, "asymmetry": 0.0, "Vzz_axis": "along c (towards a neighbouring N)", "isotope": "11B", "quadrupole_coupling_size_MHz": 0.832, "highest_NQR_line_MHz": 0.416}, "N1": {"Vzz_1e21_V_per_m2": -0.73, "asymmetry": 0.0, "isotope": "14N", "quadrupole_coupling_size_MHz": 0.361, "highest_NQR_line_MHz": 0.271}, "N2": {"Vzz_1e21_V_per_m2": -1.16, "asymmetry": 0.0, "isotope": "14N", "quadrupole_coupling_size_MHz": 0.575, "highest_NQR_line_MHz": 0.432}}}, "structure": {"cell": {"a": 3.473, "c": 25.451}, "sites": [["Y", "2a", 0, 0, 0], ["Y", "4e", 0, 0, 0.2999], ["Ni", "8g", 0, 0.5, 0.1021], ["B", "4e", 0, 0, 0.1498], ["B", "4e", 0, 0, 0.4431], ["N", "2b", 0, 0, 0.5], ["N", "4e", 0, 0, 0.2073]], "relaxed_in": "r²SCAN", "starting_structure": "a calculated one from the Open Quantum Materials Database"}, "ground_state": {"method": "r²SCAN", "program": "dft", "energy_above_hull_meV_per_atom": 27, "magnetic_order": "none"}, "notes_on_the_results": {"notes": ["In 10²¹ V/m², Vzz comes out as +0.24 (asymmetry 0.22) at Ni. That isn't given as a value, since it changes much with the k-points.", "By Löwdin's projections, B1's p orbital along the axis of Vzz holds 0.89 electrons, and the two across it 0.86 each on average; B2's p orbital along the axis of Vzz holds 0.87 electrons, and the two across it 0.88 each on average. These counts move charge from anions to cations, so they compare only between sites with like neighbours, and to about 0.03 electron. In our tests an imbalance of under 0.2 electron followed the gradient poorly.", "At Y1, Y2, N1 and N2, a coarser mesh of k-points may change the gradient by up to a quarter, or by 0.04 × 10²¹ V/m² where it is small."]}, "run_times": {"this_property": ["r²SCAN single point with electric field gradients (14 atoms, 1,323 k-points): 8 s on 16 vCPUs (AMD EPYC).", "r²SCAN single point with electric field gradients (14 atoms, 675 k-points): 22 s on 4 vCPUs (AMD EPYC).", "r²SCAN single point (14 atoms, 675 k-points): 34 s on 4 vCPUs (AMD EPYC).", "Together these used 5.9 vCPU-minutes."]}}